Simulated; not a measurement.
{"formula": "Sr2AgAuBi2", "space_group": "P-6m2", "property": "Mössbauer parameters", "of": {"nucleus": "197Au"}, "method": {"name": "r²SCAN+rVV10", "program": "dft", "known_error": "Those of linear gold(I) were 11 to 38% too small, and those of square-planar gold(III) up to 1.9 mm/s off, most of all where the measured one is near zero."}, "notes": ["Spin–orbit coupling is left out, which can move the gradients at and beside Au and Bi. In our tests it moved some heavy elements' by next to nothing, and Bi's in Bi₂Se₃ by over half.", "The line was fitted to shifts from −1.47 to +2.45 mm/s, so one outside that range may be further off."], "structure": {"cell": {"a": 4.852, "c": 8.656}, "sites": [["Sr", "2g", 0, 0, 0.2511], ["Ag", "1c", "1/3", "2/3", 0], ["Au", "1f", "2/3", "1/3", 0.5], ["Bi", "1d", "1/3", "2/3", 0.5], ["Bi", "1e", "2/3", "1/3", 0]], "relaxed_in": "r²SCAN+rVV10", "starting_structure": "a calculated one from the Open Quantum Materials Database"}, "values": {"sites": {"Au": {"isomer_shift_mm_per_s": null, "quadrupole_splitting_mm_per_s": 3.01, "Vzz_1e21_V_per_m2": 28.4, "asymmetry": 0, "Vzz_axis": "along c"}}}, "ground_state": {"method": "r²SCAN+rVV10", "program": "dft", "energy_above_hull_meV_per_atom": 1, "magnetic_order": "none"}, "notes_on_the_results": {"notes": ["The parameters are for atoms at rest. Velocities are for the γ ray of 77.3 keV. The splitting has the sign of eQVzz, for the ground level's tabulated quadrupole moment Q of +547 mb (Stone, IAEA, INDC(NDS)-0833, 2021).", "At Au the isomer shift comes out as +3.08 mm/s.", "By Löwdin's projections in the DFT code, Au's d orbitals hold 9.72 electrons, and dxy + dx²−y² − (dxz + dyz)/2 − dz² is −0.06, with z along the axis of Vzz. These counts move charge from anions to cations, so they compare only between sites with like neighbours, and to about 0.03 electron. A positive imbalance makes Vzz more positive, but uneven p orbitals, which aren't counted, often outweigh it.", "The isomer shift is against a source in Pt, from the density at the nucleus by a straight line that is fitted to the measured shifts of 12 sites. It misses those by nearly a fifth of their range, so the shift isn't given as a value."]}, "run_times": {"this_property": ["r²SCAN+rVV10 single point with electric field gradients (6 atoms, 2,890 k-points): 86 s on 4 vCPUs (Intel Xeon).", "r²SCAN+rVV10 single point with electric field gradients on a coarser k-mesh as a check (6 atoms, 1,352 k-points): 18 s on 4 vCPUs (Intel Xeon).", "r²SCAN+rVV10 single point (6 atoms, 600 k-points): 24 s on 4 vCPUs (AMD EPYC).", "Together these used 8.5 vCPU-minutes."]}}